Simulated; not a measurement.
{"formula": "Sr2Zn5Ge", "space_group": "Cmcm", "property": "Bader charges", "method": {"name": "r²SCAN, with Bader's analysis of the density", "program": "our DFT code", "known_error": "In our tests on over 100 crystals, our DFT code's and VASP's mean charges of an element differed by 0.01 e in the median, and by about 0.3 e at most, in perchlorates, where our DFT code's match a calculation with all the electrons."}, "notes": ["Sites are numbered by element in the order of the structure's list, and are given only where an element's atoms differ by 0.05 e or more.", "A Bader charge is not an oxidation state: in a salt it's usually smaller, and in an alloy it also counts how the atoms share the space.", "Our own script averages the atoms' charges, and gives any maximum of the density on a bond between two like atoms of a non-metal or metalloid to those atoms.", "Electrons between the atoms, as in an electride, count as an atom's unless the density has a maximum there."], "caution": "The crystal's structure or ground state is in some doubt; see the notes after the results.", "structure": {"cell": {"a": 4.588, "b": 16.39, "c": 9.015}, "sites": [["Sr", "4a", 0, 0, 0], ["Sr", "4c", 0, 0.2027, 0.25], ["Zn", "4c", 0, 0.4053, 0.25], ["Zn", "8f", 0, 0.1853, 0.6096], ["Zn", "8f", 0, 0.3482, 0.5153], ["Ge", "4c", 0, 0.5612, 0.25]], "relaxed_in": "r²SCAN", "starting_structure": "a calculated one from the Alexandria database"}, "values": {"mean_charges_e": {"Sr": 1.35, "Zn": -0.31, "Ge": -1.16}, "charges_of_unlike_sites_e": {"Sr1": 1.38, "Sr2": 1.31, "Zn1": -0.12, "Zn2": -0.39, "Zn3": -0.32}, "mean_basin_volumes_Å3": {"Sr": 19.0, "Zn": 20.0, "Ge": 31.4}}, "ground_state": {"method": "r²SCAN", "program": "our DFT code", "energy_above_hull_meV_per_atom": 69, "magnetic_order": "ferromagnetic", "kind_of_order_is_decided_in_this_method": false}, "notes_on_the_results": {"notes": ["The remaining notes are on the crystal's structure and ground state.", "The magnetic order is undecided, since no order with opposed spins was tried. DFT often gives a metal weak moments that the real one lacks, so this one's may not be real."]}, "run_times": {"this_property": ["Our DFT code, r²SCAN single point with Bader charges (16 atoms, 270 k-points, spin-polarised): 49 s on 16 vCPUs (AMD EPYC)."]}}